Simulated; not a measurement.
{"material": "amorphous SiO₂/largely crystalline HfO₂ with an oxide layer of 75% Ga and 25% W", "family": "dipole layers between amorphous silica and largely crystalline hafnia", "design": {"dopant": "W", "codopant": "Ga", "share": 75}, "added_cations_1e14_per_cm2": {"Ga": 5.44, "W": 1.81}, "method": "Learned potentials made this structure. NEP89 quenched the two films, and PET-MAD relaxed them, and then, with every mass set to 25 u, melted the middle of the stack at 5000 K, held it at 3200 K for 4.5 ps, cooled it to 1400 K in 9 ps and then to 100 K, and relaxed it. r²SCAN at 500 eV (PAW, Γ point, dipole correction) then relaxed it for up to 12 steps, towards 0.12 eV/Å. Atoms tagged 0 stayed where the potentials put them, and those tagged 2 moved as one body. The undoped stacks' and crystalline oxides' values were calculated beforehand in the DFT code, with the same PAW files. A threshold shift is the vacuum step of a blank, which is the same stack with a layer of HfO₂, less this stack's.", "check_against_measurements": "This method missed its check: for six elements, differences between mean shifts were 0.32 V off, where 0.25 was allowed and predicting no change gives 0.44. That supports a large change's direction, and not its size. The other quantities are unchecked. No measured shift was compared for Ga. No measured shift was compared for W.", "limits": "There is no silicon channel, gate metal or fixed charge, and the layer was put at the interface by hand. The potentials have no explicit long-range electrostatics. PET-MAD's energies favour large dipoles more than r²SCAN's do, so it probably exaggerates differences between layers. The slab's free faces can set its gap. The melt's height is fixed by an assumed volume for each oxide, which the added thickness mostly repeats.", "note": "This is one small glass. Its step scatters from glass to glass by 0.6 to 1.2 V, depending on the layer, so only the mean of many is a prediction. A state's shares are as the DFT code divides it among the atoms, and another division would give other shares.", "zero_of_the_shifts": "The blank only adds HfO₂ to HfO₂, which should shift nothing, yet its vacuum step lies 0.26 ± 0.05 V from that of the stack with no layer, for an unknown cause. So the zero of these shifts is unsure by about that much, and those from the blank were mostly more negative than the measured ones.", "threshold_shift_of_all_cells_V": {"mean": 0.185, "standard_error": 0.071, "cells": 127, "mean_from_the_stack_with_no_layer": 0.453}, "r2SCAN": {"vacuum_step_hafnia_less_silica_eV": -1.407, "slab_gap_eV": 3.561, "highest_filled_state_shares": {"O": 0.95, "Si": 0.03, "Hf": 0.0, "Ga": 0.02, "W": 0.0}, "lowest_empty_state_shares": {"O": 0.39, "Si": 0.01, "Hf": 0.04, "Ga": 0.01, "W": 0.55}, "threshold_shift_V": 0.117, "largest_force_left_eV_per_angstrom": 0.428, "dopants": {"Ga": {"effective_coordination_number": 4.02, "oxygen_bond_angstrom": 1.861, "share_of_its_oxygens_on_Si": 0.38, "share_of_its_oxygens_on_Hf": 0.54}, "W": {"effective_coordination_number": 5.25, "oxygen_bond_angstrom": 1.885, "share_of_its_oxygens_on_Si": 0.36, "share_of_its_oxygens_on_Hf": 0.45}}, "Si_O_Si_bridges": 40, "oxygens_on_one_Si": 16, "O_O_bonds": 0}, "structure_from_the_learned_potentials": {"cell_angstrom": [10.5, 10.5, 29.0], "elements": "O O O Si O Si Si Si Si O O O Si O O Si O O Si O Si O O Si O Si O Si O Si O O O O O Si O O Si O Si O O O O O O Si O O O O O O O Si O Si Si Si Si O Si O O O O O Si O O O O Hf O Hf Hf O O O O O O O O O Hf Hf O O O Hf O Hf O O O O Hf O Hf O O O Hf O Hf Hf O O O O Hf Hf Hf O Hf Hf O Hf O O O Hf Hf Hf O O O Hf O Hf O O O O O O O O Hf O O O O O O Ga O O Ga Ga W O Ga Ga O O O O Ga W O O O O O", "tags": "10100111100101111100001100001000111111010101001000010001111010110101010022122122122221112121112222212211211121221221111211112212122111212111122211111111111111111111111", "positions_angstrom": [[2.374, 4.836, 10.473], [8.64, 5.703, 7.517], [2.096, 9.749, 9.143], [5.654, 4.928, 6.707], [6.681, 10.021, 8.817], [5.963, 0.957, 9.111], [9.532, 3.881, 10.97], [3.196, 6.068, 11.129], [1.404, 4.699, 9.193], [6.353, 4.644, 8.154], [8.553, 8.902, 7.399], [9.408, 4.673, 12.38], [1.719, 0.686, 8.498], [0.175, 0.043, 11.801], [7.117, 6.694, 12.07], [7.999, 7.99, 18.886], [4.613, 0.539, 9.897], [9.612, 3.466, 17.779], [2.967, 1.622, 5.929], [2.766, 3.223, 5.618], [8.082, 9.222, 8.896], [2.188, 3.916, 7.987], [7.623, 7.909, 9.783], [0.824, 1.438, 11.356], [8.873, 7.211, 5.37], [7.969, 4.474, 8.364], [9.904, 9.843, 5.358], [2.728, 4.519, 6.572], [0.302, 8.032, 11.501], [0.227, 0.651, 5.899], [0.451, 7.987, 6.739], [4.494, 1.259, 5.436], [7.626, 9.894, 15.321], [9.362, 9.765, 9.742], [8.151, 4.349, 10.034], [2.945, 8.399, 9.215], [1.362, 1.567, 9.806], [6.028, 9.172, 11.512], [8.563, 2.838, 5.976], [0.049, 4.073, 9.739], [8.208, 5.837, 5.946], [5.926, 3.721, 12.08], [2.876, 1.287, 7.523], [4.78, 1.429, 12.418], [8.455, 3.114, 7.59], [5.592, 3.574, 5.842], [2.802, 6.498, 12.638], [9.53, 8.482, 6.185], [0.432, 0.506, 7.515], [6.58, 5.996, 5.899], [1.726, 0.815, 5.237], [2.506, 7.422, 10.423], [4.114, 5.325, 6.833], [0.811, 6.047, 8.526], [7.326, 1.817, 5.561], [7.284, 8.133, 11.385], [3.478, 9.605, 11.749], [6.184, 2.144, 11.867], [4.73, 9.618, 10.698], [1.43, 6.865, 7.274], [9.844, 9.289, 11.269], [1.761, 5.754, 6.123], [9.454, 4.49, 14.041], [10.028, 2.425, 11.478], [8.563, 4.352, 5.29], [4.72, 5.944, 10.693], [5.712, 1.647, 7.674], [4.507, 8.588, 9.476], [5.797, 2.002, 6.104], [8.475, 8.975, 12.076], [2.737, 7.598, 7.904], [9.898, 2.016, 5.595], [8.211, 3.092, 21.95], [9.685, 10.091, 23.334], [1.703, 6.744, 18.233], [9.687, 3.092, 23.334], [1.848, 8.341, 22.231], [7.006, 3.169, 18.239], [0.481, 4.84, 23.702], [2.961, 6.591, 21.947], [0.21, 0.326, 15.587], [5.682, 6.593, 21.753], [8.54, 1.343, 23.763], [3.288, 4.842, 23.761], [8.209, 6.595, 21.951], [7.343, 1.747, 12.912], [2.923, 4.899, 18.17], [5.824, 10.48, 15.996], [0.48, 8.342, 23.705], [2.046, 8.248, 16.274], [5.681, 10.092, 21.753], [5.5, 10.151, 19.499], [1.602, 4.691, 19.826], [0.287, 6.538, 19.623], [0.434, 3.091, 21.746], [5.729, 1.341, 23.71], [2.963, 3.092, 21.946], [8.54, 8.344, 23.763], [4.435, 3.09, 23.337], [3.908, 3.079, 18.143], [7.098, 1.343, 22.238], [3.287, 1.342, 23.76], [8.0, 8.738, 17.48], [10.209, 9.697, 17.87], [7.1, 4.842, 22.237], [2.216, 10.275, 18.381], [5.396, 6.526, 19.637], [0.511, 10.165, 19.601], [0.432, 10.09, 21.748], [4.204, 6.502, 17.944], [0.432, 6.592, 21.748], [8.541, 4.844, 23.762], [0.64, 6.52, 16.287], [7.096, 8.343, 22.24], [1.85, 4.84, 22.231], [1.552, 1.443, 20.152], [10.499, 2.29, 16.324], [3.036, 8.383, 18.176], [7.92, 4.242, 14.602], [4.432, 10.091, 23.338], [10.249, 3.161, 14.591], [9.547, 4.792, 19.993], [4.345, 4.848, 19.875], [8.231, 4.804, 18.521], [1.849, 1.342, 22.23], [9.685, 6.592, 23.334], [1.503, 8.37, 20.069], [5.729, 4.841, 23.707], [5.976, 1.87, 15.563], [4.432, 6.59, 23.337], [5.684, 3.091, 21.753], [5.457, 3.084, 19.626], [2.746, 0.865, 14.936], [9.376, 8.016, 19.721], [3.287, 8.342, 23.759], [6.905, 8.537, 19.988], [0.48, 1.342, 23.702], [6.822, 1.359, 20.151], [1.823, 4.933, 16.49], [9.544, 1.305, 19.515], [0.202, 3.029, 19.565], [2.96, 10.092, 21.947], [8.209, 10.093, 21.95], [5.728, 8.342, 23.712], [6.588, 0.342, 17.926], [2.085, 9.405, 13.587], [9.748, 6.204, 17.759], [1.679, 9.76, 15.339], [2.11, 1.52, 12.359], [1.356, 2.43, 17.854], [6.225, 5.32, 11.414], [7.104, 2.663, 14.454], [3.445, 0.41, 13.297], [10.143, 5.76, 14.739], [1.937, 8.102, 12.279], [2.844, 1.545, 18.638], [4.364, 8.36, 19.776], [6.657, 1.842, 10.304], [10.013, 8.36, 15.5], [7.18, 6.609, 18.463], [7.936, 1.506, 18.488], [9.179, 9.702, 16.308], [8.836, 1.214, 16.777], [4.582, 9.559, 17.428], [4.313, 1.237, 19.759], [4.774, 10.044, 14.251], [6.833, 4.814, 20.128]]}, "structure_after_r2SCAN": {"cell_angstrom": [10.5, 10.5, 29.0], "elements": "O O O Si O Si Si Si Si O O O Si O O Si O O Si O Si O O Si O Si O Si O Si O O O O O Si O O Si O Si O O O O O O Si O O O O O O O Si O Si Si Si Si O Si O O O O O Si O O O O Hf O Hf Hf O O O O O O O O O Hf Hf O O O Hf O Hf O O O O Hf O Hf O O O Hf O Hf Hf O O O O Hf Hf Hf O Hf Hf O Hf O O O Hf Hf Hf O O O Hf O Hf O O O O O O O O Hf O O O O O O Ga O O Ga Ga W O Ga Ga O O O O Ga W O O O O O", "tags": "10100111100101111100001100001000111111010101001000010001111010110101010022122122122221112121112222212211211121221221111211112212122111212111122211111111111111111111111", "positions_angstrom": [[2.266, 4.874, 10.522], [8.64, 5.703, 7.517], [2.084, 9.753, 9.14], [5.654, 4.928, 6.707], [6.681, 10.021, 8.817], [5.977, 0.968, 9.11], [9.511, 3.952, 10.866], [2.992, 6.131, 11.25], [1.389, 4.693, 9.178], [6.353, 4.644, 8.154], [8.553, 8.902, 7.399], [9.382, 4.897, 12.165], [1.719, 0.686, 8.498], [0.086, 0.176, 11.808], [7.069, 6.791, 12.142], [7.806, 8.36, 18.382], [4.601, 0.546, 9.845], [9.428, 3.839, 17.377], [2.967, 1.622, 5.929], [2.766, 3.223, 5.618], [8.082, 9.222, 8.896], [2.188, 3.916, 7.987], [7.642, 7.934, 9.829], [0.773, 1.536, 11.321], [8.873, 7.211, 5.37], [7.969, 4.474, 8.364], [9.904, 9.843, 5.358], [2.728, 4.519, 6.572], [0.214, 8.156, 11.462], [0.227, 0.651, 5.899], [0.451, 7.987, 6.739], [4.494, 1.259, 5.436], [7.413, 10.275, 14.864], [9.316, 9.856, 9.733], [8.141, 4.336, 9.987], [2.914, 8.393, 9.224], [1.32, 1.586, 9.779], [5.982, 9.218, 11.504], [8.563, 2.838, 5.976], [0.019, 4.024, 9.614], [8.208, 5.837, 5.946], [5.921, 3.785, 12.036], [2.876, 1.287, 7.523], [4.795, 1.503, 12.356], [8.455, 3.114, 7.59], [5.592, 3.574, 5.842], [2.501, 6.613, 12.714], [9.53, 8.482, 6.185], [0.432, 0.506, 7.515], [6.58, 5.996, 5.899], [1.726, 0.815, 5.237], [2.409, 7.471, 10.443], [4.114, 5.325, 6.833], [0.811, 6.047, 8.526], [7.326, 1.817, 5.561], [7.257, 8.206, 11.413], [3.417, 9.684, 11.676], [6.234, 2.221, 11.874], [4.702, 9.644, 10.661], [1.43, 6.865, 7.274], [9.767, 9.42, 11.266], [1.761, 5.754, 6.123], [9.46, 4.753, 13.8], [10.015, 2.551, 11.487], [8.563, 4.352, 5.29], [4.551, 6.051, 10.982], [5.712, 1.647, 7.674], [4.476, 8.563, 9.49], [5.797, 2.002, 6.104], [8.414, 9.102, 12.092], [2.737, 7.598, 7.904], [9.898, 2.016, 5.595], [7.991, 3.479, 21.521], [9.465, 10.478, 22.905], [1.51, 7.074, 17.926], [9.467, 3.478, 22.905], [1.628, 8.728, 21.802], [6.795, 3.523, 17.784], [0.261, 5.226, 23.273], [2.741, 6.978, 21.518], [0.05, 0.74, 15.242], [5.462, 6.98, 21.324], [8.32, 1.729, 23.334], [3.068, 5.228, 23.332], [7.989, 6.981, 21.521], [7.4, 1.84, 12.901], [2.743, 5.282, 17.794], [5.577, 10.72, 15.711], [0.26, 8.729, 23.276], [1.839, 8.586, 16.03], [5.461, 10.478, 21.324], [5.324, 10.516, 19.109], [1.397, 5.056, 19.448], [0.036, 6.888, 19.223], [0.214, 3.477, 21.317], [5.509, 1.728, 23.28], [2.743, 3.478, 21.517], [8.32, 8.73, 23.334], [4.215, 3.477, 22.908], [3.709, 3.458, 17.737], [6.878, 1.729, 21.809], [3.067, 1.729, 23.331], [7.834, 8.903, 16.876], [9.697, 10.368, 17.505], [6.88, 5.229, 21.807], [1.883, 10.656, 17.878], [5.206, 6.906, 19.221], [0.234, 10.571, 19.169], [0.212, 10.477, 21.318], [3.995, 6.916, 17.565], [0.212, 6.979, 21.319], [8.321, 5.231, 23.333], [0.485, 6.891, 15.932], [6.876, 8.73, 21.811], [1.63, 5.226, 21.802], [1.33, 1.805, 19.722], [10.363, 2.711, 15.922], [2.794, 8.742, 17.921], [8.067, 4.245, 14.511], [4.212, 10.478, 22.908], [10.548, 3.601, 14.234], [9.316, 5.173, 19.589], [4.142, 5.235, 19.471], [8.023, 5.162, 18.085], [1.629, 1.729, 21.801], [9.465, 6.979, 22.905], [1.287, 8.803, 19.633], [5.509, 5.228, 23.278], [5.722, 2.07, 15.297], [4.212, 6.977, 22.908], [5.464, 3.477, 21.323], [5.242, 3.455, 19.198], [2.817, 1.063, 14.844], [9.19, 8.435, 19.223], [3.067, 8.728, 23.33], [6.732, 8.91, 19.517], [0.26, 1.729, 23.273], [6.586, 1.758, 19.718], [1.664, 5.329, 16.113], [9.296, 1.775, 19.122], [0.017, 3.436, 19.157], [2.74, 10.478, 21.518], [7.989, 10.479, 21.521], [5.508, 8.728, 23.283], [6.6, 0.534, 17.558], [1.958, 9.641, 13.483], [9.557, 6.549, 17.366], [1.539, 10.166, 15.196], [2.091, 1.648, 12.275], [1.184, 2.837, 17.454], [6.086, 5.438, 11.6], [7.32, 2.574, 14.592], [3.417, 0.532, 13.166], [9.95, 6.143, 14.436], [1.828, 8.279, 12.249], [2.642, 1.886, 18.181], [4.16, 8.714, 19.471], [6.66, 1.846, 10.311], [9.861, 8.778, 15.116], [6.983, 6.956, 18.06], [7.745, 1.895, 18.053], [8.935, 10.093, 15.825], [8.501, 1.782, 16.06], [4.36, 9.995, 17.237], [4.095, 1.593, 19.305], [4.66, 9.991, 14.054], [6.621, 5.164, 19.69]]}, "run_times": ["melt and quench of 2 cells with the learned potential PET-MAD, 64 runs (167 atoms): 2,090 to 6,713 s each on 4 vCPUs (AMD EPYC, Intel Xeon).", "r²SCAN relaxation, 127 runs (167 atoms): 114 to 1,337 s each on 16 vCPUs (AMD EPYC, Intel Xeon).", "HSE06 single point, 4 runs (167 atoms): 432 to 1,443 s each on 16 vCPUs (AMD EPYC, Intel Xeon)."]}